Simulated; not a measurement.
{"formula": "Ta2O5", "space_group": "C2/c", "property": "a dopant's or impurity's charge states, levels and formation energy", "of": {"defect": "Hf on Ta's site"}, "series": ["Guests on Ta's site in Ta2O5 (C2/c)", "Hf on Ta's site in different crystals"], "results": {"r²SCAN": {"method": {"name": "r²SCAN supercell at one k-point, searched from several starting structures in PBEsol, corrected for its size, and set against HSE06's band edges, with the energies of the states that are stable or nearly so from a larger supercell of 168 atoms", "program": "VASP 6.6.1 for the supercells and the alignment of the band edges, and our DFT code for the host's permittivities, gap in HSE06 and competing phases, with our own scripts for the search, the relaxations and the size correction", "known_error": "As it's run here, against 33 measured levels of 4d and 5d metals on a site (21 in Si or Ge), this method was 0.18 eV off on average, or 14% of the gap (35% at worst), and mostly too high, where guessing mid-gap is 26% off. Any that it didn't find in the gap (5) count as at its edge. That passed our mark. As it's run here, 23 levels of single acceptors were 0.20 eV from measured ones on average, or 48% of their mean depth, and mostly too deep. It gave no value for 1 more, which may be the harder ones. The tests of the method as it's run here weren't blind: the calculation, and our rules for which values count, were refined after results on those cases had been seen, though nothing was fitted to them. With earlier builds and no larger supercell, a blind test missed our pass mark on 15 acceptors, whose depths were 0.20 eV from measured ones on average (75% of the mean depth), and mostly too large. Localised holes have come out as much as 0.8 eV too deep, which for Zn in Ga₂O₃ was 108% of the measured depth. Formation energies were checked only for 8 interstitial 3d metals in Si, and were 0.43 eV (16%) from measured ones on average, and mostly too low.", "formation_energies": "They are VASP's, all raised by 0.34 eV, which is our DFT code's difference from it on single points at a charge of −1, each with its own elements. That is because VASP's PAW files here are lighter. The codes' difference can change with the guest's valence and bonds, so at another charge most of that shift may not apply."}, "values": {"host_band_gap_in_HSE06_eV": 4.74, "stable_charges": [1, 0, -1], "transition_levels": [{"charges": "+1/0", "above_valence_band_eV": null, "below_conduction_band_eV": null}, {"charges": "0/-1", "rests_on": "the carrier's orbital in the distorted cell without it, which avoids self-interaction", "above_valence_band_eV": 0.87, "below_conduction_band_eV": 3.87, "kind": "hole localised at the defect"}], "formation_energy_with_fermi_level_at_valence_band_top_eV": {"+1": 1.47, "0": 2.13, "-1": 3.0}, "formation_energy_with_fermi_level_in_mid_gap_eV": 0.63, "growth_for_these_energies": {"favours_the_defect": "most", "chemical_potentials_from_elements_at_0_K_eV": {"Hf": -9.21, "Ta": -8.07}, "in_equilibrium_with": ["O₂ gas at 1000 K and 1 bar", "solid HfO₂ from the Materials Project"]}, "unpaired_electrons": {"+1": 0, "0": 1, "-1": 0}, "capture_of_a_carrier": {"charge_before": 0, "captures": "electron", "zero_phonon_line_eV": 3.87, "relaxation_energy_eV": 1.2, "mean_phonon_energy_meV": 52, "huang_rhys_factor": 23.0, "classical_barrier_to_nonradiative_capture_eV": 1.48, "emission_peak_if_radiative_eV": 2.66, "emission_width_at_300_K_eV": 0.67}, "further_charges_may_be_stable": true}, "bader_charges": {"method": "Bader's partition of r²SCAN's density in our DFT code, on VASP's structures and spins, in units of e. They are usually much smaller than formal charges.", "by_the_cell's_charge": {"+1": {"guest": 2.72, "atom_that_it_replaces": 3.05, "nearest_neighbours": [{"element": "O", "count": 6, "mean_charge": -1.07, "in_the_perfect_crystal": -1.23}]}, "−1": {"guest": 2.74, "atom_that_it_replaces": 3.05, "nearest_neighbours": [{"element": "O", "count": 6, "mean_charge": -1.26, "in_the_perfect_crystal": -1.23}]}}}, "second_code": {"method": "Our DFT code repeated the stable states in r²SCAN as single points on VASP's structures and spins, with its own PAW files and its own energies of the elements. It then searched each for a lower electronic state, with the spin free and the atoms held. The structures, the band edges, any change in a larger supercell and any hydrogen-like estimate are taken from the first calculation, so those aren't checked. For a localised carrier only the closed shell at its structure was repeated, since its energy is taken from that.", "levels_above_valence_band": {"(0/−1)": {"VASP_eV": 0.87, "dft_eV": 0.87, "difference_as_percent_of_the_gap": -0.1}}, "formation_energy_from_the_elements_in_mid_gap": {"dft_eV": -0.51, "difference_as_percent": 40.0}, "search_by_charge": {"+1": "It found no state more than 0.05 eV lower.", "−1": "It found no state more than 0.05 eV lower."}}}, "HSE06": {"method": {"name": "HSE06 supercell at one k-point, with the atoms relaxed from where r²SCAN left them after a search in PBEsol, and corrected for its size, with r²SCAN's changes of energy in a larger supercell of 168 atoms", "program": "Our DFT code, after the semilocal runs in VASP 6.6.1, with our own scripts for the search, the relaxations and the size correction", "known_error": "As it's run here, against 33 measured levels of 4d and 5d metals on a site (21 in Si or Ge), this method was 0.12 eV off on average, or 10% of the gap (32% at worst), and mostly too high, where guessing mid-gap is 26% off. Any that it didn't find in the gap (6) count as at its edge. That passed our mark. As it's run here, 22 levels of single acceptors were 0.12 eV from measured ones on average, or 29% of their mean depth. It gave no value for 2 more, which may be the harder ones. The tests of the method as it's run here weren't blind: the calculation, and our rules for which values count, were refined after results on those cases had been seen, though nothing was fitted to them. It usually binds a localised hole less deeply than the study in r²SCAN does."}, "values": {"host_band_gap_eV": 4.75, "stable_charges": [1, -1], "further_charges_may_be_stable": true, "transition_levels": [{"charges": "+1/-1", "above_valence_band_eV": 0.9, "below_conduction_band_eV": 3.85}]}}, "DD-RSH-CAM": {"method": {"name": "DD-RSH-CAM supercell at one k-point, with the atoms relaxed from where r²SCAN left them after a search in PBEsol, and corrected for its size, with r²SCAN's changes of energy in a larger supercell of 168 atoms", "program": "Our DFT code, after the semilocal runs in VASP 6.6.1, with our own scripts for the search, the relaxations and the size correction", "known_error": "As it's run here, against 31 measured levels of 4d and 5d metals on a site (21 in Si or Ge), this method was 0.17 eV off on average, or 13% of the gap (32% at worst), and mostly too high, where guessing mid-gap is 25% off. Any that it didn't find in the gap (6) count as at its edge. That passed our mark. It gave no value for 2 more. As it's run here, 20 levels of single acceptors were 0.53 eV from measured ones on average, or 122% of their mean depth, and mostly too deep. We count that as a miss. It gave no value for 4 more, which may be the harder ones. The tests of the method as it's run here weren't blind: the calculation, and our rules for which values count, were refined after results on those cases had been seen, though nothing was fitted to them. Localised holes have come out over 1 eV too deep, which for Li in MgO is over 150% of the measured depth."}, "values": {"host_band_gap_eV": 5.64, "stable_charges": [1, 0, -1], "transition_levels": [{"charges": "+1/0", "above_valence_band_eV": 1.46, "below_conduction_band_eV": 4.19}, {"charges": "0/-1", "above_valence_band_eV": 1.69, "below_conduction_band_eV": 3.95}], "capture_of_a_carrier": {"charge_before": 0, "captures": "electron", "zero_phonon_line_eV": 3.95, "relaxation_energy_eV": 1.73, "mean_phonon_energy_meV": 50, "huang_rhys_factor": 35.0, "classical_barrier_to_nonradiative_capture_eV": 0.71, "emission_peak_if_radiative_eV": 2.22, "emission_width_at_300_K_eV": 0.8}, "further_charges_may_be_stable": true}}}, "formation_energy_from_the_elements_in_mid_gap": {"about": "The guest comes from its element at 0 K, and any atom that it replaces returns to its own, so no compound limits their chemical potentials. The Fermi level is in the middle of HSE06's gap, and each method has its own lowest charge there. The elements have r²SCAN's structures and magnetic orders in each method, but for weak moments and moves worth under 0.05 eV, and any change that r²SCAN found in a larger supercell is added in each. Unless it's noted otherwise, the r²SCAN and rev-vdW-DF2 values are VASP's, shifted by our DFT code's difference from it on single points in r²SCAN. The HSE06 value comes from the same code and supercells as its levels, with no dispersion forces. The rev-vdW-DF2 value comes from single points in VASP on r²SCAN's structures and spins, at each charge within 0.5 eV of the lowest in r²SCAN. HSE06's and rev-vdW-DF2's formation energies haven't been checked against measurements. HSE06's value rests on elemental Hf and Ta, and a hybrid is poorly suited to a metal with partly filled d bands. The shift of VASP's values is 0.34 eV upwards.", "r²SCAN": {"program": "VASP, shifted towards our DFT code", "charge": -1, "energy_eV": -0.51}, "HSE06": {"program": "our DFT code", "charge": -1, "energy_eV": -0.47, "by_charge_with_fermi_level_at_valence_band_top_eV": {"+1": 0.1, "−1": 1.9}}, "rev-vdW-DF2": {"program": "VASP, shifted towards our DFT code", "charge": -1, "energy_eV": -0.44}, "agreement": {"on_the_sign": "they agree", "spread_eV": 0.07, "spread_as_percent_of_the_mean_size": 15}}, "explaining_quantities": {"about": "These are for the first supercell, and the charges that came out stable, except those whose energy is only an estimate. Each functional relaxes from the last one's structure, and stops once it's predicted to gain under 8 meV more (16 in r²SCAN, after its first step), so distances may be a few hundredths of an Å off its own minimum, or still the last one's. One k-point can split bonds that should be equal, by as much as 6% for a soft centre in a narrow gap, and so a splitting of that size doesn't show a real distortion. A guest's move off its site may be false too. Orbitals are Kohn–Sham ones at the supercell's one k-point, which misses the band edges, and count from that functional's own valence-band top with no correction for the cell's charge, so they aren't transition levels. The nearest atoms needn't all be bonded.", "host_band_edges_on_r²SCAN's_structure_with_the_mean_potentials_aligned": {"r²SCAN": {"valence_band_top_eV": 0.0, "conduction_band_bottom_eV": 3.63}, "HSE06": {"valence_band_top_eV": -0.72, "conduction_band_bottom_eV": 4.02}}, "host_static_permittivity_in_r²SCAN_principal_values": [20.1, 29.1, 47.3], "r²SCAN": {"moments_and_shares": "within VASP's atomic spheres", "nearest_atoms_of_the_replaced_atom_Å": {"O": [1.84, 1.91, 1.99, 1.99, 2.13, 2.16]}, "by_charge": {"+1": {"nearest_atoms_Å": {"O": [1.93, 1.96, 1.97, 2.14, 2.21, 2.24]}, "guest_off_its_site_Å": 0.24, "largest_move_of_a_host_atom_Å": 0.72, "the_cell's_moment_μB": 0, "highest_filled_orbital": {"eV": -0.06, "percent_on_the_guest": 0}, "lowest_empty_orbital": {"eV": 3.37, "percent_on_the_guest": 0}}, "0": {"nearest_atoms_Å": {"O": [1.97, 2.04, 2.05, 2.05, 2.1, 2.18]}, "guest_off_its_site_Å": 0.13, "largest_move_of_a_host_atom_Å": 0.12, "percent_of_the_trapped_carrier_on_the_guest": 4}, "-1": {"no_atom_moved_in_this_functional": true, "nearest_atoms_Å": {"O": [1.99, 2.04, 2.07, 2.18, 2.19]}, "guest_off_its_site_Å": 0.02, "largest_move_of_a_host_atom_Å": 0.1, "the_cell's_moment_μB": 0, "highest_filled_orbital": {"eV": -0.1, "percent_on_the_guest": 1}, "lowest_empty_orbital": {"eV": 3.76, "percent_on_the_guest": 0}}}}, "HSE06": {"moments_and_shares": "Hirshfeld's and Voronoi's, in our DFT code", "nearest_atoms_of_the_replaced_atom_Å": {"O": [1.83, 1.91, 1.98, 1.99, 2.12, 2.15]}, "by_charge": {"+1": {"nearest_atoms_Å": {"O": [1.97, 1.99, 2.14, 2.21, 2.24]}, "guest_off_its_site_Å": 0.26, "largest_move_of_a_host_atom_Å": 0.72, "the_cell's_moment_μB": 0, "highest_filled_orbital": {"eV": -0.08, "percent_on_the_guest": 0}, "lowest_empty_orbital": {"eV": 4.84, "percent_on_the_guest": 0}}, "-1": {"nearest_atoms_Å": {"O": [1.95, 2.01, 2.06, 2.09, 2.2, 2.2]}, "guest_off_its_site_Å": 0.03, "largest_move_of_a_host_atom_Å": 0.13, "the_cell's_moment_μB": 0, "highest_filled_orbital": {"eV": -0.12, "percent_on_the_guest": 0}, "lowest_empty_orbital": {"eV": 4.88, "percent_on_the_guest": 0}}}}, "DD-RSH-CAM": {"moments_and_shares": "Hirshfeld's and Voronoi's, in our DFT code", "nearest_atoms_of_the_replaced_atom_Å": {"O": [1.82, 1.9, 1.98, 1.99, 2.12, 2.14]}, "by_charge": {"+1": {"nearest_atoms_Å": {"O": [1.96, 1.99, 2.13, 2.21, 2.23]}, "guest_off_its_site_Å": 0.25, "largest_move_of_a_host_atom_Å": 0.72, "the_cell's_moment_μB": 0, "highest_filled_orbital": {"eV": -0.08, "percent_on_the_guest": 0}, "lowest_empty_orbital": {"eV": 5.77, "percent_on_the_guest": 0}}, "0": {"nearest_atoms_Å": {"O": [1.98, 2.04, 2.06, 2.07, 2.11, 2.19]}, "guest_off_its_site_Å": 0.19, "largest_move_of_a_host_atom_Å": 0.16, "the_cell's_moment_μB": 1, "moment_on_the_guest_μB": 0.01, "highest_filled_orbital": {"eV": -0.16, "percent_on_the_guest": 0}, "lowest_empty_orbital": {"eV": 3.84, "percent_on_the_guest": 4}}, "-1": {"nearest_atoms_Å": {"O": [2.0, 2.05, 2.09, 2.19, 2.2]}, "guest_off_its_site_Å": 0.03, "largest_move_of_a_host_atom_Å": 0.13, "the_cell's_moment_μB": 0, "highest_filled_orbital": {"eV": -0.13, "percent_on_the_guest": 0}, "lowest_empty_orbital": {"eV": 5.78, "percent_on_the_guest": 0}}}}}, "structure": {"host": {"relaxed_in": "r²SCAN", "relaxed_by": "our DFT code", "cell": {"a": 12.823, "b": 4.867, "c": 5.535, "beta": 103.8}, "sites": [["Ta", "8f", 0.1403, 0.2463, 0.2657], ["O", "4e", 0, 0.1033, 0.25], ["O", "8f", 0.1103, 0.4453, 0.9752], ["O", "8f", 0.2049, 0.0705, 0.6276]], "starting_structure": "a calculated one from the Open Quantum Materials Database"}, "defect_in_r²SCAN": {"supercell_vectors_Å": [[6.411, -7.301, 0.028], [-7.755, -2.434, 5.341], [-5.068, -7.301, -5.397]], "the_16_nearest_atoms_from_the_guest_by_charge_Å": {"+1": [["O", -1.84, -0.6, 0.0], ["O", 0.05, 1.19, -1.55], ["O", 1.15, -1.42, -0.74], ["O", 0.12, 1.82, 1.12], ["O", 0.4, -0.65, 2.07], ["O", 1.53, 1.38, 0.87], ["O", -1.0, -1.48, -2.64], ["O", 2.87, -1.12, 1.38], ["O", -0.58, -3.12, 1.18], ["Ta", 2.22, 0.2, 2.7], ["O", -2.81, 1.72, -1.2], ["Ta", -3.52, 0.22, -0.12], ["Ta", 0.77, -2.22, -2.64], ["Ta", -0.6, -2.2, 2.78], ["Ta", 2.97, -2.2, -0.14], ["O", 2.6, 1.81, -1.94]], "0": [["O", -1.84, -0.69, -0.2], ["O", -0.71, 1.65, 0.98], ["O", 0.05, 1.0, -1.79], ["O", 1.07, -1.51, -0.9], ["O", 0.35, -0.79, 1.91], ["O", 1.87, 0.98, 0.52], ["Ta", 2.21, 0.11, 2.44], ["O", 2.86, -1.38, 1.3], ["O", -0.65, -3.26, 1.0], ["O", -1.09, -1.61, -2.89], ["Ta", -3.54, 0.07, -0.28], ["O", -2.87, 1.58, -1.4], ["Ta", -0.67, -2.35, 2.6], ["O", 2.43, 1.61, -2.2], ["O", 1.02, 3.4, -0.85], ["Ta", -0.66, 2.54, 2.57]], "-1": [["O", 0.01, 0.99, -1.67], ["O", -1.84, -0.77, -0.1], ["O", -0.7, 1.56, 1.12], ["O", 1.07, -1.59, -0.78], ["O", 1.88, 0.92, 0.6], ["O", 0.37, -0.85, 1.99], ["Ta", 2.19, 0.06, 2.53], ["O", -1.08, -1.67, -2.78], ["O", -2.87, 1.52, -1.31], ["O", 2.87, -1.45, 1.4], ["Ta", -3.53, 0.0, -0.19], ["O", 1.03, 3.34, -0.74], ["O", -0.66, -3.35, 1.11], ["Ta", -0.65, -2.38, 2.68], ["Ta", 0.69, -2.38, -2.68], ["O", 2.55, 1.61, -2.11]]}}}, "notes": {"on all the methods": ["Charges from +1 to −1 were calculated, in a supercell of 70 atoms whose images lie 9.7 Å apart. There, at one mean-value k-point, away from Γ, VASP relaxed 60 defect structures with PBEsol, and then, with r²SCAN, the best at each charge that the defect held. A relaxation stops, often at its first step in the second functional, once it is predicted to gain under 4 meV more in the first or 8 meV in the second (16 after its first step), and that gain is counted. One that runs out of steps may have up to 50 meV left. The size correction (after Kumagai and Oba) uses a static permittivity of 20 to 47 by axis. Of the structures in PBEsol, 16 began from random distortions, at charges of +1 and −1, and eleven of these came to no usable end. Where PBEsol left other forms near the best there, the lowest few were relaxed in r²SCAN too. Last, at +1, 16 in PBEsol began with two of the host's O atoms joined. That stage found no clearly lower state that is counted.", "This Hf has no valence electron left to give once the defect's charge is −1, so at +1 the further holes are on the host's atoms.", "Only the nearest neighbours are listed, so longer bonds may be left out.", "Every value leaves out spin–orbit coupling, which in r²SCAN narrows the host's gap by 0.03 eV (1%). It is strong in the 5d shell of Hf, so any level or spin that involves that shell is less sure.", "The host was relaxed with its symmetry kept. On a coarser k-mesh that both codes took, VASP's gap with the supercell's PAW files differs from our DFT code's in HSE06 by −0.093 eV (−2.0%), and in DD-RSH-CAM by −0.162 eV (−2.9%). The conduction-band bottom is set by our DFT code's gap, so depths below it from VASP's cells would change by as much against VASP's own.", "DD-RSH-CAM's share of exact exchange comes from the electronic permittivity in r²SCAN, and wasn't made self-consistent. Fitted to the screening in the random-phase approximation on r²SCAN's bands, its inverse range is 1.43 Å⁻¹.", "The search can still miss a lower structure. In 91 settled defects of a random sample, twelve further random starting structures at each charge that they held lowered the least energy at some Fermi level by over 0.1 eV in 11, in r²SCAN's first supercell. The median of those falls was 0.4 eV (17% of the gap), and the largest 1.9 eV. Counting unstable charges too, 27 of 424 states fell by over 0.1 eV. This record's values include no such further random structures.", "To scale any error here, 0.1 eV is 2.1% of this crystal's gap in HSE06. The tests and other runs of ours that the methods' notes cite mostly used earlier builds of the programs."], "on r²SCAN": ["Aligned by the mean electrostatic potential, HSE06's valence-band top lies 0.72 eV below r²SCAN's, and its conduction-band bottom 0.39 eV above r²SCAN's, whose gap is 3.63 eV with the supercell's settings. Unless it is said below, a deep level stays put while those edges move, so its depth changes by that edge's shift.", "With r²SCAN, VASP also relaxed the states that are stable or nearly so in a larger supercell, of 168 atoms whose images lie 12.8 Å apart, and corrected them likewise. That changed their energies by +0.07 eV at +1, −0.01 eV at 0 with the hole trapped and +0.01 eV at −1. The results include those changes, while the structures and the relaxation that follows a capture are the first cell's. Any other charge takes the change of the nearest one that was repeated without a trapped carrier. Counting from the valence-band top, the first cell alone gave (+1/0) at 0.75 eV; (0/−1) at 0.85 eV.", "The level (+1/0) isn't settled, since if the localised hole comes out too deep, it comes out too near the valence band. The crossing (+1/−1) doesn't depend on that, and lies 0.77 eV above the valence-band top. At the level (0/−1) the hole is localised on a single O (one with 1 Hf and 1 Ta neighbours). Its energy is taken from the orbital that it empties, in the distorted cell with that orbital filled, since r²SCAN would spread it out, and moves with the valence-band top from r²SCAN to HSE06.", "At a charge of +1, it has 6 O at 1.93 to 2.24 Å, where Ta had 6 O at 1.84 to 2.15 Å, and one O atom has moved 0.7 Å off its site, and two O have formed a bond of 1.51 Å. At a charge of 0 the defect has the localised hole. 69% of its orbital is on one O, with 11% on another O nearby.", "At a charge of 0 the defect can capture an electron from the conduction-band bottom, which frees 3.87 eV. The atoms then move, by 3.1 amu^½ Å in mass-weighted distance, and give 1.20 eV to phonons, so the emission peaks at 2.66 eV. Of that relaxation, 0.32 eV is the correction for the cell's size, mostly for the ions' polarisation beyond it. The motion and its forces are only those within the cell. By the forces that set off that motion, the phonons' mean energy is 52 meV, and so the Huang–Rhys factor is 23. That makes the band 0.59 eV wide at half its height in the cold, and 0.67 eV at 300 K. The two states' parabolas cross 1.5 eV up, which is the classical barrier to capture without light. Any error in HSE06's gap passes into these energies. Stiff modes rule the phonons' mean energy, so the Huang–Rhys factor is a lower bound. This isn't the light of a transition within Hf's own d or f shells, which wasn't calculated. In our tests of an earlier version of this method in GaN, emission peaks were 0.15 to 0.9 eV too low, or 4 to 26% of its gap.", "Where Hf has a partly filled d or f shell, its levels are less sure, since r²SCAN misplaces such a shell.", "By this method a hole also traps itself in the perfect crystal, by 0.50 eV, so no more than the rest of its depth binds it to the defect.", "These numbers aren't settled, and are only for information. Counted from the valence-band top, the runs put the level (+1/0) at 0.66 eV.", "O₂ is taken as no richer than at 1000 K and 1 bar, and all else is at 0 K. With the Fermi level less than 1.74 eV below the conduction-band bottom its energy is below zero, so it would form until it had pushed the Fermi level back.", "The charge 0 is stable by only 0.10 eV, which is within this method's error, so it may not be stable at all. In such a compound of Ta, HSE06's gap may be too wide as well as too narrow, and the levels' depths err with it. The edges' error also passes into the formation energies of charged states, and of those with a shallow or localised carrier.", "The search didn't go past a charge of +1, at which two O are bonded to each other. Such a state can often take a further hole, so a higher charge may be stable.", "The chemical potentials rest on energies at 0 K in r²SCAN, by our DFT code, of the elements, the host and any competing phases, each relaxed within its symmetry and searched for lower magnetic states in small cells. Those phases were picked from lists of known and predicted crystals by earlier calculations and learned potentials' estimates, so one may have been missed. Unmeasured cells that seem to be only the host with a little of the guest weren't counted."], "on HSE06": ["Our DFT code then relaxed the perfect cell and three of the defect's structures in HSE06, on the same lattice. The perfect cell's atoms moved by up to 0.04 Å, which gained 0.10 eV, and the defect's structures were given the same moves beforehand. The valence-band top and the gap of 4.75 eV are HSE06's by our DFT code for the crystal's own cell, whose atoms were relaxed likewise, but on a k-mesh and with its symmetry kept. That widened the gap by 0.01 eV.", "At each structure's end our DFT code searched for a lower electronic state, with the net spin free. The atoms were held in that search, so it can miss a state that is lower only once they have moved. For the states that count it found none more than 0.03 eV lower.", "With r²SCAN, VASP also relaxed the states that are stable or nearly so in a larger supercell, of 168 atoms whose images lie 12.8 Å apart, and corrected them likewise. That changed their energies by +0.07 eV at +1, −0.01 eV at 0 and +0.01 eV at −1. HSE06 wasn't run in that cell, and its energies at those charges are given the same changes. Any other charge takes the change of the nearest one that was repeated without a trapped carrier. Where its own hole is spread and not trapped, that state takes the change of the one without it.", "As the Fermi level rises through the gap, the defect's charge goes from +1 to −1. (+1/−1) lies 0.90 eV above the valence-band top and 3.85 eV below the conduction-band bottom. It takes more than one electron at once, but there the charge 0 lies 0.09 eV higher, so near that a negative U isn't shown.", "Counting from the valence-band top, the study from r²SCAN's energies, in HSE06's gap of 4.74 eV on r²SCAN's structure, has (+1/0) unsettled at 0.66 eV; (0/−1) at 0.87 eV. That study's energy at a charge of 0 isn't plain r²SCAN's, whose self-interaction tends to spread a carrier. The trapped hole's energy is taken from its orbital, as calculated in the same structure without that carrier.", "At a charge of −1, it has 6 O at 1.95 to 2.20 Å, where Ta had 6 O at 1.83 to 2.15 Å.", "The defect's own relaxation in HSE06 gained 0.04 eV at +1, 0.05 eV at 0 and 0.02 eV at −1. With self-interaction taken out, the study in r²SCAN traps a hole 0.87 eV from the valence-band top, at a charge of 0. Methods can differ by half an eV or more on such a carrier, even on one structure.", "The following capture's numbers are only for information, and aren't settled, since one of its two states isn't counted as stable. At a charge of 0 the defect can capture an electron from the conduction-band bottom, which frees 3.94 eV. The atoms then move, by 3.7 amu^½ Å in mass-weighted distance, and give 1.55 eV to phonons, so the emission peaks at 2.39 eV. Of that relaxation, 0.35 eV is the correction for the cell's size, mostly for the ions' polarisation beyond it. The motion and its forces are only those within the cell. By the forces that set off that motion, the phonons' mean energy is 50 meV, and so the Huang–Rhys factor is 31. That makes the band 0.66 eV wide at half its height in the cold, and 0.76 eV at 300 K. The two states' parabolas cross 0.92 eV up, which is the classical barrier to capture without light. Any error in HSE06's gap passes into these energies. This capture is at the level (0/−1), 0.81 eV above the valence-band top and 3.94 eV below the conduction-band bottom. That isn't among the levels above, since the state at a charge of 0 misses being stable by 0.09 eV where it comes nearest. In that state, with one unpaired electron and 78% of the atoms' spin on one O, it has 6 O at 1.98 to 2.19 Å, where Ta had 6 O at 1.83 to 2.15 Å.", "Where Hf has a partly filled d or f shell, its levels are less sure, since its starting structures and spins come from semilocal functionals, and a hybrid too can misplace such a shell.", "In such a compound of Ta, HSE06's gap may be too wide as well as too narrow, and the levels' depths err with it."], "on DD-RSH-CAM": ["Our DFT code then relaxed the perfect cell and three of the defect's structures in DD-RSH-CAM, on the same lattice. The perfect cell's atoms moved by up to 0.07 Å, which gained 0.39 eV, and the defect's structures were given the same moves beforehand. The valence-band top and the gap of 5.64 eV are DD-RSH-CAM's by our DFT code for the crystal's own cell, whose atoms were relaxed likewise, but on a k-mesh and with its symmetry kept. That widened the gap by 0.02 eV. DD-RSH-CAM's share of exact exchange falls from 100% at short range to 19% at long range, which is the inverse of the crystal's electronic permittivity, and is half way between at 0.3 Å. Where a band edge is made of d levels whose shell isn't full, DD-RSH-CAM's gap can be far too wide: by 1 to 3 eV in the monoxides from MnO to NiO (Liu et al., 2020, J. Phys.: Condens. Matter 32, 015502). In our tests it is 0.7 eV too wide in TiO₂, whose shell is empty, and in LiCoO₂, whose cobalt has no moment, it is 6.5 eV where HSE06 gives 4.2.", "At each structure's end our DFT code searched for a lower electronic state, with the net spin free. The atoms were held in that search, so it can miss a state that is lower only once they have moved. For the states that count it found none more than 0.03 eV lower.", "With r²SCAN, VASP also relaxed the states that are stable or nearly so in a larger supercell, of 168 atoms whose images lie 12.8 Å apart, and corrected them likewise. That changed their energies by +0.07 eV at +1, −0.01 eV at 0 and +0.01 eV at −1. DD-RSH-CAM wasn't run in that cell, and its energies at those charges are given the same changes. Any other charge takes the change of the nearest one that was repeated without a trapped carrier. Where its own hole is spread and not trapped, that state takes the change of the one without it.", "As the Fermi level rises through the gap, the defect's charge goes from +1 to 0, then −1. (+1/0) lies 1.46 eV above the valence-band top and 4.19 eV below the conduction-band bottom. (0/−1) lies 1.69 eV above the valence-band top and 3.95 eV below the conduction-band bottom.", "Counting from the valence-band top, the study from r²SCAN's energies, in HSE06's gap of 4.7 eV, has (+1/0) unsettled at 0.66 eV; (0/−1) at 0.87 eV. That puts (0/−1) 3.87 eV below HSE06's conduction-band bottom. That study's energy at a charge of 0 isn't plain r²SCAN's, whose self-interaction tends to spread a carrier. The trapped hole's energy is taken from its orbital, as calculated in the same structure without that carrier.", "At a charge of 0, with one unpaired electron and 83% of the atoms' spin on one O, it has 6 O at 1.98 to 2.19 Å, where Ta had 6 O at 1.82 to 2.14 Å.", "The defect's own relaxation in DD-RSH-CAM gained 0.06 eV at +1, 0.09 eV at 0 and 0.04 eV at −1. With self-interaction taken out, the study in r²SCAN traps a hole 0.87 eV from the valence-band top, at a charge of 0. Methods can differ by half an eV or more on such a carrier, even on one structure.", "At a charge of 0 the defect can capture an electron from the conduction-band bottom, which frees 3.95 eV. The atoms then move, by 3.9 amu^½ Å in mass-weighted distance, and give 1.73 eV to phonons, so the emission peaks at 2.22 eV. Of that relaxation, 0.35 eV is the correction for the cell's size, mostly for the ions' polarisation beyond it. The motion and its forces are only those within the cell. By the forces that set off that motion, the phonons' mean energy is 50 meV, and so the Huang–Rhys factor is 35. That makes the band 0.69 eV wide at half its height in the cold, and 0.80 eV at 300 K. The two states' parabolas cross 0.71 eV up, which is the classical barrier to capture without light. Any error in DD-RSH-CAM's gap passes into these energies. Stiff modes rule the phonons' mean energy, so the Huang–Rhys factor is a lower bound. This isn't the light of a transition within Hf's own d or f shells, which wasn't calculated. This hybrid's light, as it's calculated here, wasn't checked against measurement.", "Where Hf has a partly filled d or f shell, its levels are less sure, since its starting structures and spins come from semilocal functionals, and a hybrid too can misplace such a shell.", "The charge 0 is stable by only 0.11 eV, which is within this method's error, so it may not be stable at all.", "The search didn't go past a charge of +1, at which two O are bonded to each other. Such a state can often take a further hole, so a higher charge may be stable.", "The search can miss holes that are trapped on separate anions, and the hybrid was given a further start for them only where its notes say so, on one choice of atoms. So a state with several holes may lie lower than any here, by some tenths of an eV or more, which would move or add levels on the valence band's side."]}, "run_times": ["HSE06 single point, with a search for lower states, in our DFT code, 2 runs (70 atoms): 177 to 444 s each on 8 vCPUs (AMD EPYC).", "HSE06 relaxation, with a search for lower states, in our DFT code (70 atoms): 16 s on one H200.", "HSE06 band edges of the host in our DFT code (14 atoms): 24 s on 16 vCPUs (AMD EPYC).", "HSE06 relaxation of the host's own cell in our DFT code (14 atoms): 191 s on 8 vCPUs (Intel Xeon).", "HSE06 band edges of the host in our DFT code (14 atoms): 157 s on 8 vCPUs (Intel Xeon).", "HSE06 relaxation, with a search for lower states, in our DFT code, 3 runs (70 atoms): 2,058 to 5,806 s each on 8 vCPUs (Intel Xeon).", "DD-RSH-CAM single point, with a search for lower states, in our DFT code, 2 runs (70 atoms): 284 to 620 s each on 8 vCPUs (AMD EPYC).", "DD-RSH-CAM relaxation, with a search for lower states, in our DFT code, 4 runs (70 atoms): 625 to 4,867 s each on 8 vCPUs (AMD EPYC, Intel Xeon).", "DD-RSH-CAM band edges of the host in our DFT code (14 atoms): 86 s on 16 vCPUs (AMD EPYC).", "DD-RSH-CAM relaxation of the host's own cell in our DFT code (14 atoms): 487 s on 8 vCPUs (Intel Xeon).", "DD-RSH-CAM band edges of the host in our DFT code (14 atoms): 159 s on 8 vCPUs (AMD EPYC).", "HSE06 single point of a reference in our DFT code, 2 runs (1 to 2 atoms): 27 to 61 s each on 8 vCPUs (AMD EPYC).", "r²SCAN single point, with a search for lower states, in our DFT code, 4 runs (70 atoms): 41 to 108 s each on 8 vCPUs (AMD EPYC, Intel Xeon).", "r²SCAN single point of a reference in our DFT code, 2 runs (1 to 2 atoms): 4 to 7 s each on 8 vCPUs (AMD EPYC)."]}